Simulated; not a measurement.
{"formula": "Ca2LaVN4", "space_group": "Pmn2_1", "property": "piezoelectric response", "method": {"name": "r²SCAN, from the Berry phases and stresses of strained cells, the Born charges and the vibrations at Γ, at 0 K", "program": "dft", "known_error": "In our tests of r²SCAN on three crystals like wurtzite, d₃₃ was 2 to 20% from the measured one, and a soft crystal's coefficients, or those whose electrons' and atoms' parts largely cancel, can be much further off."}, "notes": ["The coefficients are the independent ones of one domain, in Voigt's notation, with x along a and y in the plane of a and b. e is for a held strain, and d for a free crystal. Both change sign in the inverted crystal.", "The remaining notes are on the crystal's structure and ground state.", "The gap in r²SCAN is typically 20 to 30% too narrow, by our tests."], "caution": "Some of these results are doubtful; see the notes after them.", "values": {"largest_longitudinal_e_C_per_m2": null, "largest_longitudinal_d_pC_per_N": null, "largest_shear_d_pC_per_N": null, "size_of_hydrostatic_d_pC_per_N": null, "largest_longitudinal_g_mV_m_per_N": null, "largest_thickness_coupling_k2_percent": null, "largest_shear_thickness_coupling_k2_percent": null, "largest_clamped_film_e31f_C_per_m2": null, "largest_harvesting_figure_GPa": null, "e_C_per_m2": null, "d_pC_per_N": null}, "structure": {"cell": {"a": 7.384, "b": 6.689, "c": 5.369}, "sites": [["Ca", "4b", 0.2435, 0.1618, 0], ["La", "2a", 0, 0.3708, 0.498], ["V", "2a", 0, 0.6851, 0.0347], ["N", "2a", 0, 0.4117, 0.979], ["N", "2a", 0, 0.6952, 0.3654], ["N", "4b", 0.2119, 0.8107, 0.9446]], "relaxed_in": "r²SCAN", "starting_structure": "a calculated one from the Alexandria database"}, "ground_state": {"method": "r²SCAN", "program": "dft", "energy_above_hull_meV_per_atom": 54, "magnetic_order": "none"}, "notes_on_the_results": {"notes": ["The numbers that follow are only as calculated, and are too unsure to count as results. With the atoms free, the lowest eigenvalue of the elastic constants, which counts a shear's constant twice, is 1.4 GPa. That rests on the vibration at 56 cm⁻¹, a small error in which would change it greatly, so the calculation can't tell whether the crystal is mechanically stable.", "Piezoelectric stress coefficients, with x along a and y in the plane of a and b: e₁₅ = −0.34, e₂₄ = −0.34, e₃₁ = −0.82, e₃₂ = −0.69 and e₃₃ = 1.44 C/m². Strain coefficients, for a free crystal, as calculated but too unsure to count: d₁₅ = −6.6, d₂₄ = −6.2, d₃₁ = −22.7, d₃₂ = −14.4 and d₃₃ = 42.7 pC/N.", "Elastic constants, with the atoms free and no field: C₁₁ = 136, C₁₂ = 99.0, C₁₃ = 86.5, C₂₂ = 151, C₂₃ = 87.3, C₃₃ = 109, C₄₄ = 54.5, C₅₅ = 52.3 and C₆₆ = 0.7 GPa.", "The longitudinal e is largest in size along c, at +1.44 C/m². Of that, −0.72 comes from the electrons with the atoms held, and +2.16 from the atoms' shifts.", "A plate's most nearly longitudinal thickness vibration has a coupling k² of up to 10.3%, with the plate's normal along c. Along it, the static permittivity with the cell held is 18.7, and the stiffness against stretching is 109 GPa. A shear thickness vibration's k² is up to 26.3%, with the normal along (x, y, z) = (0.43, 0.43, 0.79). Its motion is along (x, y, z) = (−0.55, −0.49, 0.68), with an e of 0.91 C/m² in size and a stiffness at zero field of 15.6 GPa. The static permittivity along that normal is 17.0.", "In a film that its substrate holds in the plane, the transverse coefficient e₃₁,f, which is the charge on its faces for a stretch in the plane, is up to 1.96 C/m² in size, with the film's normal along c. With that normal, e₃₁,f is −1.96 C/m² for a stretch along (x, y, z) = (1.00, 0.00, 0.00), against −1.84 for one across that. Of the −1.96, +0.90 comes from the electrons with the atoms held, and −2.86 from the atoms' shifts. The harvesting figure e₃₁,f²/ε is up to 20.9 GPa, with the normal along c, where the film's relative permittivity is 20.8.", "In size, the largest longitudinal d is 42.7 pC/N, along c. The largest voltage coefficient g of a plate with electrodes on its faces, which is d over the free crystal's permittivity, both along its normal, is 167 mV m/N, along c. The largest shear coefficient of any cut is 51.7 pC/N in size, with the field along (x, y, z) = (0.56, 0.00, 0.83), and the shear in a plane that contains the field. The hydrostatic coefficient, which is the polarisation that an equal pressure on all sides gives, is 5.6 pC/N in size. For a field along the polar axis, in whichever sense gives the larger result, the least of the three principal strain coefficients is −22.7 pC/N."]}, "run_times": {"this_property": ["r²SCAN DFPT Γ-point phonons, permittivity and Born charges with their ground state (16 atoms, 72 k-points, further k-points of its own for the field's response): 36 s on 16 vCPUs (AMD EPYC).", "r²SCAN single point with Berry-phase polarisation, 7 runs (16 atoms, 80 k-points): 19 to 56 s each on 4 vCPUs, summing to 3.9 min.", "Together these used 25 vCPU-minutes."]}}